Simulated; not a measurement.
{"formula": "C4H6N2O6", "space_group": "P-1", "property": "effective masses", "method": {"name": "r²SCAN+rVV10 without spin–orbit coupling or phonons, as the bare bands' conductivity masses, averaged over each edge's carriers at 300 K", "program": "The DFT code and BoltzTraP2 26.3.1", "known_error": "We have no test on crystals of molecules or on bands as narrow as its electrons', whose masses depend strongly on the functional, and whose real carriers often hop as small polarons."}, "notes": ["A carrier's mass is the harmonic mean over directions.", "The distance to the next band is the least at one k-point, among the states within 0.1 eV of the edge.", "Values are capped at 50 mₑ. A heavier mass is only rough, and the interpolation's noise can make it far too light.", "Coordinates of k are in the reciprocal axes of the conventional cell.", "The remaining notes are on the crystal's structure and ground state.", "In a crystal of molecules, the gap in r²SCAN+rVV10 was typically 35 to 45% narrower than by G₀W₀ in our tests."], "values": {"electron_mass_mₑ": 6.4, "electron_masses_by_direction_mₑ": {"at 8° from [011]": 2.6, "at 20° from [11−1]": 14, "at 22° from [101]": "over 50"}, "electron_density_of_states_mass_mₑ": 9.3, "effective_density_of_conduction_states_at_300_K_per_cm3": 7.1e+20, "conduction_bottom_at": "zone-boundary point k = (0.5, 0, −0.5)", "distance_to_the_next_conduction_band_eV": 0.17, "hole_mass_mₑ": 2.3, "hole_masses_by_direction_mₑ": {"at 7° from [01−1]": 1.2, "at 21° from the normal to the bc plane": 2.3, "at 19° from [011]": 15}, "hole_density_of_states_mass_mₑ": 3.4, "effective_density_of_valence_states_at_300_K_per_cm3": 1.6e+20, "valence_top_at": "Γ", "distance_to_the_next_valence_band_eV": 0.26}, "structure": {"cell": {"a": 6.569, "b": 7.504, "c": 7.444, "alpha": 105.96, "beta": 93.54, "gamma": 115.82}, "sites": [["C", "2i", 0.1081, 0.3138, 0.0749], ["C", "2i", 0.1057, 0.7054, 0.6716], ["C", "2i", 0.1555, 0.1423, 0.3173], ["C", "2i", 0.2587, 0.2411, 0.1688], ["H", "2i", 0.0825, 0.8814, 0.5124], ["H", "2i", 0.1097, 0.5574, 0.8661], ["H", "2i", 0.392, 0.1583, 0.95], ["H", "2i", 0.3855, 0.8914, 0.2602], ["H", "2i", 0.4298, 0.6003, 0.6727], ["H", "2i", 0.4624, 0.7278, 0.2871], ["O", "2i", 0.1324, 0.3406, 0.9226], ["O", "2i", 0.2285, 0.0403, 0.3778], ["O", "2i", 0.2498, 0.6738, 0.5906], ["O", "2i", 0.2985, 0.0971, 0.0393], ["O", "2i", 0.4574, 0.433, 0.269], ["O", "2i", 0.4359, 0.7905, 0.1969], ["N", "2i", 0.009, 0.8145, 0.6115], ["N", "2i", 0.0363, 0.6378, 0.8204]], "relaxed_in": "r²SCAN+rVV10", "starting_structure": "a measured one from the Crystallography Open Database"}, "ground_state": {"method": "r²SCAN+rVV10", "program": "dft", "energy_above_hull_meV_per_atom": 121, "magnetic_order": "none"}, "notes_on_the_results": {"notes": ["Electrons, whose edge lies at the zone-boundary point k = (0.5, 0, −0.5): 2.61 mₑ at 8° from [011], 14.5 at 20° from [11−1] and 51 at 22° from [101], with a harmonic mean of 6.37. Their density-of-states mass, with all bands and valleys, is 9.26 mₑ. At the edge's own wavevector, the next band lies 0.47 eV higher. Among the states within 0.1 eV of the edge, that vertical distance falls to about 0.17 eV.", "The remaining notes are on the crystal's structure and ground state.", "Its volume ends 6% smaller than in the measured structure from which it began. The calculation leaves out thermal and zero-point expansion."]}, "run_times": {"this_property": ["r²SCAN+rVV10 single point with band energies, 6 runs (36 atoms, 36 k-points): from 3 s (bands at 1 k-point) to 17 s (bands at 320 k-points) on 16 vCPUs (AMD EPYC), summing to 76 s.", "BoltzTraP2, band interpolation and Boltzmann transport (36 atoms, 4 bands, 573 irreducible k-points): 8 s on 4 vCPUs (AMD EPYC).", "Together these used 21 vCPU-minutes."]}}